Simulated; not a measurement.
{"formula": "C5H5NICl", "space_group": "P-1", "property": "relaxed structure and formation energy", "method": {"name": "r²SCAN+rVV10", "program": "dft", "known_error": "On molecular and organic crystals with hydrogen in our tests, none with a Hubbard U, it put 14 formation energies 0.1 eV per atom below their measured enthalpies, and made volumes 5% too small, on average. Its competing phases and elements may have used any of our builds. Put on one zero, their energies agreed within 0.13 meV per atom in nine of ten, but about one magnetic run in fifty ended in another state."}, "notes": ["The values with spin–orbit coupling rest on a further run, with no atom moved. All the others leave it out.", "The hull is built from a list of measured and predicted phases of these elements, in the same method. Most of those were relaxed by a learned potential and then loosely by DFT, which in a few left the potential's cell as it was.", "The formation energy leaves out zero-point energy, which matters with so much hydrogen, and in our tests those of compounds rich in N–H bonds lay 0.06 to 0.19 eV per atom below their measured enthalpies.", "The cohesive energy is relative to free atoms, and not to free molecules.", "An organic compound can lie far above the hull and still keep, since its bonds change only over high barriers.", "A label such as C1 counts that element's sites, in the structure's order.", "The formation energy is relative to graphite, H₂ molecules, N₂ molecules, solid I₂ and Cl₂ molecules.", "With spin–orbit coupling a gap in r²SCAN+rVV10 is usually too narrow, so it needn't be nearer the real one than the gap without."], "caution": "Some of these results are doubtful; see the notes after them.", "structure": {"cell": {"a": 4.967, "b": 8.098, "c": 9.092, "alpha": 82.97, "beta": 75.41, "gamma": 88.39}, "sites": [["C", "2i", 0.0141, 0.1457, 0.2145], ["C", "2i", 0.0115, 0.4676, 0.285], ["C", "2i", 0.1371, 0.5708, 0.8169], ["C", "2i", 0.1315, 0.7327, 0.8539], ["C", "2i", 0.157, 0.3439, 0.3497], ["H", "2i", 0.0269, 0.0169, 0.1932], ["H", "2i", 0.0161, 0.5935, 0.3127], ["H", "2i", 0.2558, 0.475, 0.8666], ["H", "2i", 0.2619, 0.0944, 0.3596], ["H", "2i", 0.2791, 0.3617, 0.43], ["N", "2i", 0.1512, 0.1889, 0.3132], ["I", "2i", 0.4833, 0.8126, 0.3435], ["Cl", "2i", 0.2948, 0.7817, 0.9891]], "relaxed_in": "r²SCAN+rVV10", "before_relaxation": {"source": "a measured one from the Crystallography Open Database", "space_group": "P-1", "cell": {"a": 5.128, "b": 8.224, "c": 9.276, "alpha": 83.82, "beta": 74.66, "gamma": 86.82}, "sites": [["C", "2i", 0.0074, 0.1371, 0.2115], ["C", "2i", 0.0273, 0.4448, 0.2905], ["C", "2i", 0.1162, 0.5802, 0.8085], ["C", "2i", 0.124, 0.7356, 0.8501], ["C", "2i", 0.1581, 0.3184, 0.3493], ["H", "2i", 0.0004, 0.031, 0.1869], ["H", "2i", 0.0356, 0.5495, 0.3179], ["H", "2i", 0.2085, 0.4934, 0.8479], ["H", "2i", 0.2309, 0.0897, 0.3444], ["H", "2i", 0.2554, 0.3349, 0.4179], ["N", "2i", 0.1452, 0.1693, 0.3073], ["I", "2i", 0.4844, 0.8026, 0.3395], ["Cl", "2i", 0.2892, 0.7703, 0.983]]}}, "values": {"formation_energy_eV_per_atom": -0.098, "energy_above_hull_meV_per_atom": 252, "cohesive_energy_eV_per_atom": 4.54, "band_gap_eV": 1.76, "gap_is_direct": false, "least_direct_gap_eV": 1.78, "density_g_per_cm3": 2.28, "volume_Å3_per_atom": 13.51, "magnetic_order": "none", "formation_energy_with_spin_orbit_eV_per_atom": -0.096, "band_gap_with_spin_orbit_eV": 1.58, "least_direct_gap_with_spin_orbit_eV": 1.59, "dimensions_of_bonding": 0, "is_polar": false, "nearest_neighbours_Å": {"H–N": 1.04, "C–H": 1.08, "C–C": 1.38, "C–Cl": 1.72, "H–I": 2.51}, "neighbours": {"C1 and C5": "1 H at 1.08 Å, 1 N at 1.34 Å and 1 C at 1.38 Å (N–C–C 119°)", "C2 and C3": "1 H at 1.08 Å and 2 C at 1.38 to 1.39 Å (C–C–C 119°)", "C4": "2 C at 1.38 and 1.39 Å (120° apart) and 1 Cl at 1.72 Å", "H1, H2, H3 and H5": "1 C at 1.08 Å", "H4": "1 N at 1.04 Å, facing 1 I at 2.51 Å (N–H···I 148°)", "N": "1 H at 1.04 Å and 2 C at 1.34 Å (C–N–C 124°)", "I": "1 H at 2.51 Å", "Cl": "1 C at 1.72 Å"}, "lowest_mixture_of_other_formulas": [{"formula": "NH4Cl", "space_group": "P-43m", "share_of_atoms": 0.462, "formation_energy_eV_per_atom": -0.706, "structure_is_from": "the Materials Project"}, {"formula": "C", "share_of_atoms": 0.365}, {"formula": "CH4", "space_group": "I-43m", "share_of_atoms": 0.096, "formation_energy_eV_per_atom": -0.258, "structure_is_from": "the Materials Project"}, {"formula": "I2", "share_of_atoms": 0.077}], "energy_above_that_mixture_meV_per_atom": 252}, "measured": ["Measured at 295 K: a = 5.128 Å, b = 8.224 Å, c = 9.276 Å, α = 83.82°, β = 74.66° and γ = 86.82° (Awwadi et al., The Journal of Physical Chemistry A, 2007; COD 1516645). The relaxed volume is 6.3% smaller. In the measured cell, the relaxed fractional coordinates put every atom but H within 0.21 Å of its measured place, and every H within 0.38 Å. A measured place of H is often rough, above all where it was found with X-rays, which hardly see H and put it too near the atom that it is bonded to.", "Measured: volume 14.42 Å³/atom (295 K, diffraction).", "Measured: volume 14.76 Å³/atom (295 K, diffraction)."], "notes_on_the_results": {"notes": ["DFT reaches this structure both by itself and after a learned potential has taken the relaxation's first steps. No distortion of lower symmetry was looked for, except any that an order of spins or orbitals brings, so the crystal may be unstable against one.", "Its volume ends 6% smaller than in the measured structure from which it began. The calculation leaves out thermal and zero-point expansion.", "The strongest bonds, judged by their lengths, form separate C₅H₅NCl groups and single I atoms, and the shortest contact between those is H–H at 2.49 Å. That joins two of one kind of part, and not parts of different kinds. Between atoms other than H it is C–C at 3.34 Å.", "Another structure of this formula, in space group P-1 too, made of separate C₅H₅NCl and I groups whose atoms are bonded differently, lies 8 meV per atom below the crystal. That structure has a formation energy of −0.106 eV per atom and 13.8 Å³ per atom, and is listed with 26 atoms in its primitive cell. On its own mesh of k-points, that structure's gap is 2.2 eV in r²SCAN+rVV10.", "No moments survive from a start with parallel spins.", "The band gap is indirect, from the zone-boundary point k = (0, 0.5, 0) to Γ. The least direct gap lies at a point near k = (0, 0.36, 0.15). Here k is in the reciprocal axes of the conventional cell.", "In our tests on crystals of molecules, so narrow a gap in r²SCAN+rVV10 was typically 25 to 40% narrower than HSE06's, which may itself be too narrow."]}, "run_times": {"relaxation_and_ground_state": ["The learned potential PET-MAD, first guess at the structure, which DFT may not use (26 atoms): 36 s on 4 vCPUs (Intel Xeon).", "r²SCAN+rVV10 single point, 2 runs (26 atoms, spin-polarised): 7 s (24 k-points) and 14 s (32 k-points) on 16 vCPUs (Intel Xeon).", "r²SCAN+rVV10 single point (26 atoms, 20 k-points): 11 s on 4 vCPUs (AMD EPYC).", "r²SCAN+rVV10 relaxation, 4 runs (26 atoms): from 6 s (36 k-points, 2 steps) to 19 s (24 k-points, 12 steps) on 16 vCPUs, summing to 49 s.", "r²SCAN+rVV10 single point with band energies, 4 runs (26 atoms, 36 k-points): from 4 s (bands at 15 k-points) to 10 s (bands at 16 k-points) on 16 vCPUs (AMD EPYC), summing to 24 s.", "r²SCAN+rVV10+SOC single point with band energies, 2 runs (26 atoms, 20 k-points): 8 s (bands at 15 k-points) and 10 s (with a search for the band edges over many further k-points) on 16 vCPUs (AMD EPYC).", "Together these used 33 vCPU-minutes."]}}